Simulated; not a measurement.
{"formula": "ScInF4", "space_group": "C2/c", "property": "elastic stiffness", "method": {"name": "r²SCAN, from the stresses under strains of about 1% with the atoms relaxed, at 0 K", "program": "dft", "known_error": "In our tests of r²SCAN on semiconductors and insulators without moments, the bulk modulus was typically 6% from the measured one (167 crystals), and the shear modulus 4%, mostly too high (57)."}, "notes": ["The constants are the independent ones, in Voigt's notation, with x along a and y in the plane of a and b.", "The first three moduli are a polycrystal's, as Hill's means of Reuss's and Voigt's bounds, and they give the sound speeds and the Debye temperature. The hydrostatic bulk modulus is a single crystal's, in the limit of zero pressure. The minimum conductivity is Cahill's estimate of what vibrations alone would carry in the same solid fully disordered, at high temperature, and isn't the crystal's.", "An elastically stable crystal can still have unstable vibrations.", "The remaining notes are on the crystal's structure and ground state.", "The gap of a halide in r²SCAN is typically 25 to 35% too narrow, by our tests."], "structure": {"cell": {"a": 13.426, "b": 5.235, "c": 5.733, "beta": 106.05}, "sites": [["Sc", "4c", 0.25, 0.25, 0], ["In", "4e", 0, 0.2521, 0.25], ["F", "8f", 0.1078, 0.1024, 0.9403], ["F", "8f", 0.2084, 0.4564, 0.6865]], "relaxed_in": "r²SCAN", "starting_structure": "a calculated one from the Alexandria database"}, "values": {"bulk_modulus_GPa": 26.2, "shear_modulus_GPa": 21.2, "young_modulus_GPa": 50.1, "poisson_ratio": 0.18, "elastically_stable": true, "elastic_constants_GPa": {"C11": 58.8, "C12": 11.2, "C13": 16.2, "C22": 43.3, "C23": 18.5, "C33": 46.9, "C44": 43.4, "C55": 19.7, "C66": 21.2, "C15": 1.1, "C25": -1.7, "C35": -11.4, "C46": -2.1}, "density_g_per_cm3": 4.04, "hydrostatic_bulk_modulus_GPa": 25.6, "bulk_modulus_bounds_GPa": [25.6, 26.8], "shear_modulus_bounds_GPa": [18.7, 23.7], "universal_anisotropy_index": 1.4, "bulk_over_shear_modulus": 1.23, "young_moduli_along_x_y_z_GPa": [51.3, 35.2, 30.5], "linear_compressibilities_along_x_y_z_per_TPa": [10.1, 14.8, 14.2], "longitudinal_sound_speed_km_per_s": 3.67, "transverse_sound_speed_km_per_s": 2.29, "mean_sound_speed_km_per_s": 2.52, "debye_temperature_K": 297, "minimum_lattice_thermal_conductivity_W_per_m_K": 0.72}, "ground_state": {"method": "r²SCAN", "program": "dft", "energy_above_hull_meV_per_atom": 16, "magnetic_order": "none"}, "run_times": {"this_property": ["r²SCAN relaxation in a fixed cell for the elastic constants, 9 runs (12 atoms, 100 k-points): from 7 s (2 steps) to 15 s (5 steps) on 16 vCPUs (AMD EPYC), summing to 1.7 min."]}}